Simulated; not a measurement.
{"material": "amorphous SiO₂/largely crystalline HfO₂ with an oxide layer of 50% Al and 50% Ca", "family": "dipole layers between amorphous silica and largely crystalline hafnia", "design": {"dopant": "Ca", "codopant": "Al", "share": 50}, "added_cations_1e14_per_cm2": {"Al": 3.63, "Ca": 3.63}, "method": "Learned potentials made this structure. NEP89 quenched the two films, and PET-MAD relaxed them, and then, with every mass set to 25 u, melted the middle of the stack at 5000 K, held it at 3200 K for 4.5 ps, cooled it to 1400 K in 9 ps and then to 100 K, and relaxed it. r²SCAN at 500 eV (PAW, Γ point, dipole correction) then relaxed it for up to 12 steps, towards 0.12 eV/Å. Atoms tagged 0 stayed where the potentials put them, and those tagged 2 moved as one body. The undoped stacks' and crystalline oxides' values were calculated beforehand in the DFT code, with the same PAW files. A threshold shift is the vacuum step of a blank, which is the same stack with a layer of HfO₂, less this stack's.", "check_against_measurements": "This method missed its check: for six elements, differences between mean shifts were 0.32 V off, where 0.25 was allowed and predicting no change gives 0.44. That supports a large change's direction, and not its size. The other quantities are unchecked. Measured with Al alone, in other stacks: +40 mV for each 10¹⁴/cm² (Suarez-Segovia et al., IEEE Electron Device Letters), and +0.12 V for 0.56 nm of its oxide (Zheng et al., IEEE Transactions on Electron Devices, 2022). No measured shift was compared for Ca.", "limits": "There is no silicon channel, gate metal or fixed charge, and the layer was put at the interface by hand. The potentials have no explicit long-range electrostatics. PET-MAD's energies favour large dipoles more than r²SCAN's do, so it probably exaggerates differences between layers. The slab's free faces can set its gap. The melt's height is fixed by an assumed volume for each oxide, which the added thickness mostly repeats.", "note": "This is one small glass. Its step scatters from glass to glass by 0.6 to 1.2 V, depending on the layer, so only the mean of many is a prediction. A state's shares are as the DFT code divides it among the atoms, and another division would give other shares.", "zero_of_the_shifts": "The blank only adds HfO₂ to HfO₂, which should shift nothing, yet its vacuum step lies 0.26 ± 0.05 V from that of the stack with no layer, for an unknown cause. So the zero of these shifts is unsure by about that much, and those from the blank were mostly more negative than the measured ones.", "threshold_shift_of_all_cells_V": {"mean": -0.407, "standard_error": 0.08, "cells": 128, "mean_from_the_stack_with_no_layer": -0.143}, "r2SCAN": {"vacuum_step_hafnia_less_silica_eV": -0.551, "slab_gap_eV": 4.282, "highest_filled_state_shares": {"Si": 0.0, "O": 0.95, "Hf": 0.05, "Ca": 0.0, "Al": 0.0}, "lowest_empty_state_shares": {"Si": 0.11, "O": 0.59, "Hf": 0.2, "Ca": 0.05, "Al": 0.05}, "threshold_shift_V": -0.822, "largest_force_left_eV_per_angstrom": 0.105, "dopants": {"Al": {"effective_coordination_number": 3.83, "oxygen_bond_angstrom": 1.776, "share_of_its_oxygens_on_Si": 0.42, "share_of_its_oxygens_on_Hf": 0.42}, "Ca": {"effective_coordination_number": 5.09, "oxygen_bond_angstrom": 2.358, "share_of_its_oxygens_on_Si": 0.58, "share_of_its_oxygens_on_Hf": 0.42}}, "Si_O_Si_bridges": 43, "oxygens_on_one_Si": 10, "O_O_bonds": 0}, "structure_from_the_learned_potentials": {"cell_angstrom": [10.5, 10.5, 28.0], "elements": "Si Si Si O Si O Si O O O O Si Si Si Si O O Si O Si Si O O Si O Si O O Si O O Si O Si O Si Si O Si Si Si O O O O O O O O Si O O O O Si O O O O O O O O O O O O O O O O O O Hf Hf O O O O O O O O O Hf O O O O O O O O Hf O O O Hf O Hf O O Hf O Hf Hf Hf O O O Hf O O Hf Hf O O Hf O O Hf Hf O O O Hf Hf O O Hf Hf O Hf O O O O Hf Hf O O Hf O O Ca O O Al O Al Al Ca O O O O Al Ca O O Ca O", "tags": "101111000111011101011101101001101000010001110000010101001001000001010111211112112111222122212111221211221122222222112222112121111211212112121221111111111111111111", "positions_angstrom": [[5.354, 9.558, 11.678], [4.583, 10.281, 5.947], [4.408, 7.171, 10.296], [9.31, 10.164, 11.925], [1.346, 8.835, 14.17], [8.665, 3.477, 9.823], [7.96, 3.932, 8.333], [3.571, 0.845, 5.189], [2.392, 4.998, 7.451], [1.763, 4.988, 11.763], [5.736, 6.659, 9.523], [9.665, 8.531, 12.126], [2.43, 1.911, 5.706], [3.213, 1.053, 11.296], [4.903, 3.22, 10.261], [2.997, 0.743, 9.715], [4.439, 0.126, 7.55], [3.324, 5.14, 11.948], [9.932, 1.533, 7.205], [7.949, 3.403, 11.277], [8.185, 0.394, 11.038], [4.087, 6.657, 11.806], [4.771, 2.489, 8.728], [1.306, 1.388, 13.544], [4.021, 4.522, 10.518], [3.667, 1.329, 8.351], [3.102, 6.774, 9.473], [2.744, 3.464, 5.278], [8.448, 7.494, 6.504], [8.468, 8.017, 13.072], [5.792, 8.788, 13.007], [3.612, 7.319, 6.234], [4.713, 8.751, 10.448], [7.721, 10.218, 5.765], [0.664, 5.128, 5.585], [2.115, 6.365, 8.282], [6.062, 6.389, 7.972], [8.104, 1.84, 11.914], [2.249, 4.91, 5.826], [8.604, 1.15, 8.059], [9.87, 1.815, 5.601], [3.861, 4.796, 13.417], [9.828, 8.118, 10.539], [8.707, 5.968, 9.722], [9.361, 3.34, 5.264], [0.924, 1.578, 5.137], [7.606, 2.42, 7.874], [9.434, 7.773, 7.782], [8.337, 8.736, 5.463], [9.666, 7.111, 9.25], [4.711, 6.505, 7.112], [4.31, 2.218, 11.372], [7.852, 10.403, 7.378], [6.67, 10.345, 11.055], [9.651, 4.77, 6.008], [9.295, 4.494, 7.58], [0.659, 6.352, 8.996], [6.132, 10.405, 5.42], [3.072, 6.178, 5.178], [0.61, 8.25, 12.81], [4.128, 8.732, 5.648], [7.008, 7.414, 7.198], [8.808, 6.131, 5.673], [6.715, 4.896, 7.962], [2.352, 7.602, 7.244], [0.921, 10.425, 14.056], [8.712, 0.802, 5.022], [1.772, 1.35, 11.959], [2.51, 1.845, 7.333], [8.802, 0.727, 9.601], [6.407, 3.555, 10.837], [8.891, 4.243, 12.309], [8.636, 1.632, 22.905], [3.127, 6.683, 18.628], [8.346, 10.407, 18.815], [4.838, 6.881, 17.33], [4.546, 8.737, 19.226], [8.606, 3.383, 20.95], [5.479, 1.947, 15.475], [7.249, 1.698, 19.086], [0.952, 8.618, 22.978], [7.373, 8.364, 18.579], [10.317, 2.177, 13.651], [2.388, 6.006, 16.778], [4.761, 5.12, 21.434], [8.64, 8.624, 22.914], [8.603, 10.372, 20.958], [0.022, 4.76, 15.12], [5.88, 3.374, 21.138], [3.39, 1.625, 22.916], [8.609, 6.882, 20.949], [1.804, 3.208, 17.119], [0.636, 6.877, 21.149], [3.002, 3.396, 18.884], [4.486, 1.503, 19.248], [9.718, 5.052, 19.348], [3.392, 8.616, 22.905], [7.35, 6.874, 22.531], [8.088, 2.971, 14.473], [10.016, 5.128, 21.436], [5.796, 4.847, 15.48], [6.942, 10.48, 17.332], [7.345, 3.378, 22.531], [3.357, 6.854, 20.957], [8.741, 6.849, 18.893], [3.15, 10.308, 18.789], [10.016, 8.623, 21.447], [3.351, 10.377, 20.96], [3.352, 3.365, 20.951], [3.39, 5.111, 22.911], [10.017, 1.626, 21.443], [0.95, 1.626, 22.973], [0.947, 5.126, 22.968], [7.348, 10.376, 22.539], [5.792, 8.752, 17.392], [10.109, 6.839, 17.43], [0.628, 3.376, 21.152], [2.101, 10.372, 22.548], [6.201, 8.621, 22.962], [0.63, 10.373, 21.165], [8.433, 3.415, 18.792], [5.681, 5.043, 17.516], [6.195, 5.125, 22.96], [1.899, 5.08, 19.025], [8.637, 5.132, 22.901], [0.638, 5.038, 17.034], [5.742, 1.596, 17.613], [4.424, 10.365, 17.135], [7.357, 5.359, 18.539], [2.1, 6.868, 22.541], [0.457, 8.834, 17.39], [9.793, 8.714, 19.281], [4.76, 1.625, 21.44], [2.044, 8.416, 18.625], [6.198, 1.631, 22.964], [9.747, 1.618, 19.327], [9.71, 10.496, 17.321], [4.768, 8.62, 21.438], [0.556, 1.64, 17.741], [5.876, 10.375, 21.154], [1.733, 0.001, 17.249], [2.1, 3.372, 22.539], [5.882, 6.87, 21.14], [4.497, 5.12, 19.279], [3.431, 3.713, 15.31], [2.942, 8.65, 14.277], [1.954, 1.624, 19.185], [6.62, 3.279, 15.4], [6.337, 8.329, 15.476], [8.615, 1.413, 13.718], [9.592, 3.884, 13.989], [4.574, 6.958, 14.222], [0.596, 8.345, 15.502], [9.793, 3.285, 17.353], [2.527, 1.909, 14.41], [4.439, 3.396, 17.448], [7.268, 8.905, 14.056], [0.014, 4.77, 10.594], [7.779, 0.054, 14.211], [7.024, 3.269, 17.159], [4.091, 0.183, 14.762], [4.06, 10.459, 12.178]]}, "structure_after_r2SCAN": {"cell_angstrom": [10.5, 10.5, 28.0], "elements": "Si Si Si O Si O Si O O O O Si Si Si Si O O Si O Si Si O O Si O Si O O Si O O Si O Si O Si Si O Si Si Si O O O O O O O O Si O O O O Si O O O O O O O O O O O O O O O O O O Hf Hf O O O O O O O O O Hf O O O O O O O O Hf O O O Hf O Hf O O Hf O Hf Hf Hf O O O Hf O O Hf Hf O O Hf O O Hf Hf O O O Hf Hf O O Hf Hf O Hf O O O O Hf Hf O O Hf O O Ca O O Al O Al Al Ca O O O O Al Ca O O Ca O", "tags": "101111000111011101011101101001101000010001110000010101001001000001010111211112112111222122212111221211221122222222112222112121111211212112121221111111111111111111", "positions_angstrom": [[5.349, 9.491, 11.602], [4.583, 10.281, 5.947], [4.404, 7.129, 10.283], [9.254, 10.113, 11.94], [1.33, 8.54, 13.981], [8.607, 3.453, 9.825], [7.96, 3.932, 8.333], [3.571, 0.845, 5.189], [2.392, 4.998, 7.451], [1.726, 5.005, 11.633], [5.743, 6.638, 9.524], [9.622, 8.45, 12.011], [2.43, 1.911, 5.706], [3.178, 0.976, 11.256], [4.859, 3.187, 10.262], [2.996, 0.691, 9.672], [4.439, 0.126, 7.55], [3.28, 5.091, 11.851], [9.932, 1.533, 7.205], [7.893, 3.297, 11.275], [8.163, 0.304, 10.961], [4.102, 6.578, 11.775], [4.771, 2.489, 8.728], [1.251, 1.135, 13.443], [3.988, 4.501, 10.429], [3.667, 1.329, 8.351], [3.096, 6.753, 9.466], [2.744, 3.464, 5.278], [8.448, 7.494, 6.504], [8.439, 7.842, 12.895], [5.778, 8.689, 12.901], [3.612, 7.319, 6.234], [4.65, 8.715, 10.388], [7.721, 10.218, 5.765], [0.664, 5.128, 5.585], [2.115, 6.365, 8.282], [6.062, 6.389, 7.972], [8.028, 1.718, 11.838], [2.249, 4.91, 5.826], [8.604, 1.15, 8.059], [9.87, 1.815, 5.601], [3.772, 4.65, 13.297], [9.733, 8.214, 10.398], [8.705, 5.957, 9.714], [9.361, 3.34, 5.264], [0.924, 1.578, 5.137], [7.606, 2.42, 7.874], [9.434, 7.773, 7.782], [8.337, 8.736, 5.463], [9.664, 7.095, 9.222], [4.711, 6.505, 7.112], [4.186, 2.218, 11.358], [7.852, 10.403, 7.378], [6.66, 10.238, 10.92], [9.651, 4.77, 6.008], [9.295, 4.494, 7.58], [0.652, 6.345, 8.986], [6.132, 10.405, 5.42], [3.072, 6.178, 5.178], [0.595, 8.103, 12.571], [4.128, 8.732, 5.648], [7.008, 7.414, 7.198], [8.808, 6.131, 5.673], [6.715, 4.896, 7.962], [2.352, 7.602, 7.244], [0.948, 10.156, 13.974], [8.712, 0.802, 5.022], [1.694, 1.138, 11.857], [2.51, 1.845, 7.333], [8.853, 0.688, 9.576], [6.348, 3.492, 10.872], [8.851, 4.096, 12.309], [8.579, 1.151, 22.624], [3.076, 6.222, 18.38], [8.295, 9.935, 18.55], [4.759, 6.43, 17.027], [4.478, 8.248, 18.958], [8.548, 2.902, 20.669], [5.448, 1.483, 15.244], [7.188, 1.233, 18.819], [0.894, 8.137, 22.697], [7.304, 7.894, 18.351], [10.266, 1.892, 13.549], [2.309, 5.508, 16.579], [4.703, 4.639, 21.153], [8.582, 8.143, 22.633], [8.546, 9.89, 20.677], [0.008, 4.403, 15.03], [5.823, 2.892, 20.857], [3.333, 1.144, 22.636], [8.552, 6.401, 20.668], [1.703, 2.765, 16.933], [0.578, 6.396, 20.868], [2.943, 2.913, 18.624], [4.418, 1.044, 18.974], [9.709, 4.576, 18.998], [3.334, 8.134, 22.624], [7.292, 6.392, 22.25], [8.032, 2.637, 14.333], [9.959, 4.647, 21.155], [5.71, 4.427, 15.249], [6.87, 10.004, 17.107], [7.287, 2.897, 22.25], [3.3, 6.373, 20.676], [8.664, 6.398, 18.626], [3.075, 9.839, 18.52], [9.959, 8.142, 21.166], [3.293, 9.896, 20.679], [3.294, 2.884, 20.67], [3.332, 4.63, 22.63], [9.959, 1.145, 21.162], [0.892, 1.145, 22.692], [0.889, 4.645, 22.688], [7.29, 9.894, 22.258], [5.73, 8.293, 17.17], [10.014, 6.419, 17.156], [0.571, 2.895, 20.871], [2.043, 9.89, 22.267], [6.143, 8.14, 22.681], [0.572, 9.892, 20.884], [8.358, 2.933, 18.515], [5.621, 4.592, 17.281], [6.138, 4.643, 22.679], [1.854, 4.619, 18.837], [8.579, 4.651, 22.62], [0.519, 4.578, 16.981], [5.685, 1.135, 17.352], [4.364, 9.899, 16.886], [7.306, 4.899, 18.295], [2.042, 6.387, 22.26], [0.396, 8.365, 17.128], [9.735, 8.245, 19.011], [4.702, 1.144, 21.159], [1.985, 7.952, 18.352], [6.14, 1.15, 22.682], [9.683, 1.135, 19.051], [9.648, 10.012, 17.053], [4.71, 8.138, 21.157], [0.494, 1.158, 17.478], [5.818, 9.894, 20.873], [1.682, -0.462, 16.969], [2.043, 2.891, 22.258], [5.824, 6.389, 20.859], [4.45, 4.66, 19.011], [3.222, 3.565, 15.155], [2.915, 8.338, 14.086], [1.887, 1.13, 18.926], [6.509, 2.859, 15.168], [6.348, 7.878, 15.278], [8.606, 1.083, 13.595], [9.518, 3.577, 13.941], [4.58, 6.667, 14.169], [0.533, 7.935, 15.226], [9.688, 2.767, 17.064], [2.472, 1.691, 14.274], [4.358, 2.946, 17.178], [7.244, 8.648, 13.948], [-0.059, 4.731, 10.589], [7.795, -0.239, 14.202], [6.929, 2.836, 16.927], [3.934, -0.113, 14.619], [4.082, 10.416, 12.114]]}, "run_times": ["melt and quench of 2 cells with the learned potential PET-MAD, 64 runs (162 atoms): 1,917 to 4,628 s each on 4 vCPUs (AMD EPYC, Intel Xeon).", "r²SCAN relaxation, 128 runs (162 atoms): 103 to 1,247 s each on 16 vCPUs (AMD EPYC, Intel Xeon).", "HSE06 single point, 4 runs (162 atoms): 404 to 486 s each on 16 vCPUs (AMD EPYC)."]}